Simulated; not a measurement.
{"formula": "Ba2SrZr2O7", "space_group": "I4/mmm", "property": "phonon spectrum", "method": {"name": "harmonic phonons by finite displacements in r²SCAN", "program": "Our DFT code for the forces and phonopy 4.13 for the interpolation, with our own scripts for the force constants and sums", "known_error": "In our tests of r²SCAN, 11 of 136 crystals with a measured structure had an imaginary mode, and in 7 crystals whose lowest mode was at 20i to 73i cm⁻¹, VASP's lay within 9 cm⁻¹ of it."}, "notes": ["The force constants are from frozen waves at 10 distinct wavevectors, on a superlattice that is at least 11 Å across.", "The LO–TO splitting is from Born charges and ε∞ found by perturbation theory in our DFT code with r²SCAN.", "The optical frequencies at Γ are without the shift of the longitudinal modes.", "The zone's boundary is listed only where a wave doubles the cell.", "The dispersion's lines are in the reciprocal axes of the conventional cell, and run from Γ up to the wave that doubles the primitive cell. At ζ = 0 the longitudinal modes have their shift for that direction.", "A negative frequency is an imaginary one.", "Wavevectors q are in the reciprocal axes of the conventional cell.", "The remaining notes are on the crystal's structure and ground state.", "The gap in r²SCAN is typically 20 to 30% too narrow, by our tests."], "caution": "Some of these results are doubtful; see the notes after them.", "values": {"has_imaginary_modes": true, "most_imaginary_frequency_cm-1": -111, "most_imaginary_at": "q = (1/2, 1/2, 0)", "highest_frequency_cm-1": 818, "optical_frequencies_at_gamma_cm-1": [-25, -25, 63, 63, 94, 94, 113, 114, 114, 134, 146, 157, 157, 195, 196, 196, 203, 203, 204, 204, 207, 223, 224, 224, 278, 404, 454, 530, 530, 537, 537, 545, 724], "highest_longitudinal_frequency_at_gamma_cm-1": 763, "frequencies_at_zone_boundary_cm-1": {"q = (1/2, 1/2, 0)": [-111, -99, -95, -84, 48, 54, 79, 79, 87, 91, 105, 110, 111, 121, 169, 176, 181, 204, 268, 302, 304, 326, 326, 329, 330, 374, 378, 378, 388, 432, 448, 559, 578, 584, 798, 818], "q = (1/2, 0, 1/2)": [-89, 54, 65, 66, 79, 80, 86, 98, 102, 108, 127, 142, 148, 165, 188, 193, 207, 212, 212, 224, 234, 257, 259, 260, 327, 335, 370, 382, 418, 459, 472, 518, 525, 572, 752, 780], "q = (0, 0, 1)": [-25, -25, 42, 42, 46, 46, 84, 94, 94, 97, 118, 118, 142, 148, 170, 170, 177, 177, 202, 202, 204, 204, 205, 206, 224, 229, 229, 378, 413, 529, 529, 537, 537, 541, 605, 763]}, "dispersion_cm-1": {"(ζ, 0, 0)": {"ζ = 0": [-25, 0, 0, 0, 54, 63, 63, 94, 113, 114, 114, 134, 136, 146, 157, 158, 195, 196, 196, 203, 203, 204, 207, 222, 223, 224, 278, 373, 404, 454, 530, 530, 537, 545, 695, 724], "ζ = 1/2": [-89, 53, 66, 66, 79, 79, 85, 98, 100, 108, 132, 142, 145, 162, 188, 192, 208, 211, 212, 228, 234, 254, 259, 260, 328, 334, 372, 378, 420, 457, 473, 518, 525, 572, 752, 780], "ζ = 1": [-25, -25, 42, 42, 46, 46, 84, 94, 94, 97, 118, 118, 142, 148, 170, 170, 177, 177, 202, 202, 204, 204, 205, 206, 224, 229, 229, 378, 413, 529, 529, 537, 537, 541, 605, 763]}, "(ζ, ζ, 0)": {"ζ = 0": [-25, 0, 0, 0, 54, 63, 63, 94, 113, 114, 114, 134, 136, 146, 157, 158, 195, 196, 196, 203, 203, 204, 207, 222, 223, 224, 278, 373, 404, 454, 530, 530, 537, 545, 695, 724], "ζ = 1/4": [-30, 64, 67, 69, 77, 79, 82, 83, 90, 95, 119, 120, 125, 127, 148, 156, 197, 197, 244, 257, 260, 266, 273, 282, 295, 330, 342, 374, 406, 442, 483, 558, 561, 564, 760, 782], "ζ = 1/2": [-111, -99, -95, -84, 48, 54, 79, 79, 87, 91, 105, 110, 111, 121, 169, 176, 181, 204, 268, 302, 304, 326, 326, 329, 330, 374, 378, 378, 388, 432, 448, 559, 578, 584, 798, 818]}, "(0, 0, ζ)": {"ζ = 0": [-25, -25, 0, 0, 0, 63, 63, 94, 94, 114, 114, 134, 137, 157, 157, 162, 195, 196, 196, 203, 203, 204, 204, 207, 223, 224, 224, 388, 404, 530, 530, 537, 537, 545, 603, 763], "ζ = 1/2": [-25, -25, 23, 23, 47, 58, 58, 94, 94, 116, 116, 121, 144, 151, 161, 161, 189, 189, 201, 202, 202, 205, 205, 206, 223, 227, 227, 383, 410, 529, 529, 537, 537, 543, 604, 763], "ζ = 1": [-25, -25, 42, 42, 46, 46, 84, 94, 94, 97, 118, 118, 142, 148, 170, 170, 177, 177, 202, 202, 204, 204, 205, 206, 224, 229, 229, 378, 413, 529, 529, 537, 537, 541, 605, 763]}}, "density_of_states": {"bin_width_cm-1": 50, "percent_of_modes": [3, 18, 13, 11, 8, 9, 6, 5, 4, 4, 4, 5, 0, 0, 1, 4, 1], "percent_imaginary": 3.5}, "mean_frequency_cm-1": null, "zero_point_energy_meV_per_atom": null, "vibrational_entropy_J_per_K_mol_atoms": null, "isochoric_heat_capacity_J_per_K_mol_atoms": null}, "structure": {"cell": {"a": 4.175, "c": 21.731}, "sites": [["Ba", "4e", 0, 0, 0.1855], ["Sr", "2a", 0, 0, 0], ["Zr", "4e", 0, 0, 0.4044], ["O", "2b", 0, 0, 0.5], ["O", "4e", 0, 0, 0.3072], ["O", "8g", 0, 0.5, 0.0933]], "relaxed_in": "r²SCAN", "starting_structure": "a calculated one from the Alexandria database"}, "ground_state": {"method": "r²SCAN", "program": "our DFT code", "energy_above_hull_meV_per_atom": 42, "magnetic_order": "none"}, "repeats": [{"of": "harmonic phonons", "report": ["Where the record gives no value, any figure that this repeat has for it isn't a value either.", "VASP repeated the harmonic phonons with r²SCAN, on our DFT code's structure, at 9 of its 10 wavevectors, Γ among them. The other wavevectors have our DFT code's force constants, corrected by the difference between the codes. The Born charges and ε∞ are our DFT code's.", "Stability of the harmonic phonons in r²SCAN: there are imaginary modes at 10 of the 10 wavevectors that were calculated. The lowest mode is 111i cm⁻¹ at q = (1/2, 1/2, 0). It has 95% of its kinetic energy on O. O moves furthest. So the crystal would distort at 0 K, unless zero-point motion prevents it. Heat can make such a structure stable, which harmonic phonons can't show. Here q is in the reciprocal axes of the conventional cell.", "At Γ the optical modes are at 24i (×2), 63 (×2), 95 (×2), 113, 114 (×2), 134, 146, 157 (×2), 196, 197 (×2), 203 (×2), 204 (×2), 207, 223, 224 (×2), 278, 404, 454, 530 (×2), 537 (×2), 545 and 724 cm⁻¹. That is without the field of a longitudinal wave, with which the highest is 763 cm⁻¹. The whole spectrum's top is 818 cm⁻¹.", "On the zone's boundary, where a wave doubles the cell, the lowest mode at each point is 111i cm⁻¹ at q = (1/2, 1/2, 0), 87i cm⁻¹ at q = (1/2, 0, 1/2) and 24i cm⁻¹ at q = (0, 0, 1).", "The following don't count as values, since they need every mode to be real. With every imaginary mode, which is 3.5% of all, taken as a real one of the same size, the sums over the zone give a mean frequency of 261 cm⁻¹, a zero-point energy of 48.6 meV per atom, and at 298 K an entropy of 28.8 and a heat capacity of 21.1 J/(K·mol of atoms). The lowest gap in the spectrum runs from 421 to 432 cm⁻¹.", "For this check both codes moved the atoms by about 0.025 Å, and not the first run's 0.003, so our test by energy that the electrons kept their state is looser. VASP's energy at rest isn't tested, since the codes' energies can't be compared.", "VASP repeated the forces on our DFT code's structure, and only at some wavevectors, by which our DFT code's were corrected at the rest. VASP finds a mode of 111i cm⁻¹ at q = (1/2, 1/2, 0), so it gives no value that needs every mode to be real."], "run_times": {"this_calculation": ["Our DFT code, r²SCAN single point, 12 runs (12 atoms, 128 k-points): 23 to 30 s each on 4 vCPUs (AMD EPYC), summing to 5.5 min.", "Our DFT code, r²SCAN single point, 58 runs: from 13 s (24 atoms, 64 k-points) to 39 s (48 atoms, 32 k-points) on 16 vCPUs, summing to 24 min.", "phonopy, phonon spectrum and thermal properties from given force constants (12 atoms): 4 s on 4 vCPUs (AMD EPYC)."]}}], "notes_on_the_results": {"notes": ["There are imaginary modes at 10 of the 10 wavevectors that were calculated. The lowest calculated mode is 111i cm⁻¹ at q = (1/2, 1/2, 0). It has 95% of its kinetic energy on O. O moves furthest. So the crystal would distort at 0 K, unless zero-point motion prevents it. Heat can make such a structure stable, which harmonic phonons can't show.", "The sums over the modes don't count as values, since they need every mode to be real. With every imaginary mode, which is 3.5% of all, taken as a real one of the same size, the sums over the zone give a mean frequency of 261 cm⁻¹, a zero-point energy of 48.5 meV per atom, and at 298 K an entropy of 28.8 and a heat capacity of 21.1 J/(K·mol of atoms). The lowest gap in the spectrum runs from 421 to 432 cm⁻¹."]}, "run_times": {"this_property": ["Our DFT code, r²SCAN single point, 13 runs (12 atoms, 128 k-points): 14 to 28 s each on 4 vCPUs (AMD EPYC), summing to 5.4 min.", "Our DFT code, r²SCAN single point, 63 runs: from 11 s (24 atoms, 64 k-points) to 52 s (48 atoms, 32 k-points) on 16 vCPUs, summing to 27 min.", "Our DFT code, r²SCAN DFPT permittivity and Born charges with their ground state (12 atoms, 64 k-points, further k-points of its own for the field's response): 14 s on 16 vCPUs (AMD EPYC).", "phonopy, phonon spectrum and thermal properties from given force constants (12 atoms): 4 s on 4 vCPUs (AMD EPYC).", "phonopy, phonon density of states from given force constants (12 atoms): 3 s on 4 vCPUs (AMD EPYC).", "phonopy, phonon dispersion from given force constants (12 atoms): 2 s on 4 vCPUs (AMD EPYC).", "Together these used 7.7 vCPU-hours."]}}